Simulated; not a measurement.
{"formula": "BaNb2O6", "space_group": "Pmma", "property": "Bader charges", "method": {"name": "r²SCAN, with Bader's analysis of the density", "program": "our DFT code", "known_error": "In our tests on over 100 crystals, our DFT code's and VASP's mean charges of an element differed by 0.01 e in the median, and by about 0.3 e at most, in perchlorates, where our DFT code's match a calculation with all the electrons."}, "notes": ["Sites are numbered by element in the order of the structure's list, and are given only where an element's atoms differ by 0.05 e or more.", "A Bader charge is not an oxidation state: in a salt it's usually smaller, and in an alloy it also counts how the atoms share the space.", "Our own script averages the atoms' charges, and gives any maximum of the density on a bond between two like atoms of a non-metal or metalloid to those atoms.", "The remaining notes are on the crystal's structure and ground state.", "A real form can lie above another if it is made at high pressure or temperature. DFT can also misrank two forms, as r²SCAN puts rutile above anatase, and hcp Co above bcc.", "The gap in r²SCAN is typically 20 to 30% too narrow, by our tests."], "values": {"mean_charges_e": {"Ba": 1.69, "Nb": 2.9, "O": -1.25}, "charges_of_unlike_sites_e": {"O1": -1.22, "O2": -1.27, "O3": -1.22, "O4": -1.28}, "mean_basin_volumes_Å3": {"Ba": 24.8, "Nb": 8.9, "O": 14.1}}, "structure": {"cell": {"a": 10.506, "b": 3.924, "c": 6.161}, "sites": [["Ba", "2e", 0.25, 0, 0.1828], ["Nb", "4j", 0.0775, 0.5, 0.7147], ["O", "2b", 0, 0.5, 0], ["O", "2f", 0.25, 0.5, 0.844], ["O", "4i", 0.0849, 0, 0.7205], ["O", "4j", 0.1076, 0.5, 0.3968]], "relaxed_in": "r²SCAN", "starting_structure": "a calculated one from the Materials Project"}, "ground_state": {"method": "r²SCAN", "program": "our DFT code", "energy_above_hull_meV_per_atom": 36, "magnetic_order": "none"}, "notes_on_the_results": {"notes": ["The remaining notes are on the crystal's structure and ground state.", "The crystal lies 36 meV per atom above another structure of this formula, a measured one (COD 1534920) in space group P2_1/c."]}, "run_times": {"this_property": ["Our DFT code, r²SCAN single point with Bader charges (18 atoms, 144 k-points): 38 s on 4 vCPUs (Intel Xeon)."]}}